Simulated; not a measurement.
{"formula": "ScPt3", "space_group": "Pm-3m", "property": "relaxed structure and ground state", "method": {"name": "optB86b-vdW", "program": "VASP 6.6.1", "in_general": "The crystal is relaxed with density functional theory in VASP, a plane-wave PAW code, using optB86b-vdW, a nonlocal van der Waals functional, with spin. DFT starts from a learned potential's guess (PET-MAD or PET-OMat) where that lies near the starting structure, and from the starting structure too where the guess goes far. A few collinear magnetic orders are tried wherever a moment survives, and the relaxation keeps the starting symmetry unless such an order lowers it. All this is at 0 K, for perfectly ordered crystals, without zero-point energy, spin–orbit coupling or a Hubbard U. VASP gives the energies, forces and stresses, and our own optimiser moves the atoms and the cell, with the stress corrected for the finite cutoff."}, "structure": {"cell": {"a": 3.979}, "sites": [["Sc", "1a", 0, 0, 0], ["Pt", "3c", 0, 0.5, 0.5]], "relaxed_in": "optB86b-vdW", "starting_structure": "a measured one from the Crystallography Open Database", "before_relaxation": {"space_group": "Pm-3m", "cell": {"a": 3.954}, "sites": [["Sc", "1a", 0, 0, 0], ["Pt", "3c", 0, 0.5, 0.5]]}}, "values": {"volume_Å3_per_atom": 15.75, "density_g_per_cm3": 16.62, "formation_energy_eV_per_atom": -1.078, "band_gap_eV": 0.0, "magnetic_order": "none"}, "measured": ["Measured at an unlisted temperature: a = 3.954 Å (Bronger, Journal of the Less-Common Metals 12, 63, 1967; COD 1523300). The relaxed volume is 1.9% larger."], "notes_on_the_results": {"notes": ["Relaxed ScPt₃: space group Pm-3m, 4 atoms in the primitive cell, 15.75 Å³ per atom, 16.62 g/cm³", "Neighbours: Sc has 12 Pt at 2.81 Å [cuboctahedron]. Pt has 4 Sc at 2.81 Å and 8 Pt at 2.81 Å [cuboctahedron]. The shortest Sc–Sc distance is 3.98 Å.", "Formation energy: −1.078 eV per atom, from hcp Sc (space group P6_3/mmc) and fcc Pt (space group Fm-3m).", "Magnetism: no moments. No lower state came from starting with parallel spins.", "Band gap (optB86b-vdW): none, so it is a metal. The density of states at the Fermi level, averaged over about 0.1 eV, is 0.75 per eV per atom."]}, "run_times": {"this_calculation": ["VASP, optB86b-vdW single point, 3 runs (4 atoms, light settings): from 19 s (5×5×5 k-mesh, spin-polarised) to 32 s (500 k-points, spin-polarised) on 16 vCPUs, summing to 74 s.", "The learned potential PET-OMat, finite-difference Hessian to precondition DFT's relaxation, 2 runs (4 atoms): 8 to 11 s each on 4 vCPUs (AMD EPYC).", "VASP, optB86b-vdW relaxation, 2 runs (4 atoms, 3 steps): 54 s (500 k-points) and 1.7 min (2,048 k-points) on 16 vCPUs (AMD EPYC).", "VASP, optB86b-vdW single point with band energies (4 atoms, 686 k-points, bands at 100 k-points): 27 s on 16 vCPUs (Intel Xeon).", "Together these used 70 vCPU-minutes."]}}